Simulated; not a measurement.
{"formula": "BaZnP2O7", "space_group": "P-1", "property": "the electronic and static permittivities, Born charges and optical vibrations at Γ", "method": {"name": "the dielectric response, starting from the crystal as relaxed in B3LYP", "program": "our DFT code", "run_in": "B3LYP", "as_run": ["Our DFT code calculated the response to a field and the vibrations at Γ by perturbation theory in B3LYP, for the relaxed crystal. The force constants come from a coarser k-mesh than usual, and are corrected by the change that r²SCAN shows between the two."], "by_quantity": ["birefringence: B3LYP, of the electrons alone, at long wavelengths; in size", "refractive index: B3LYP, of the electrons alone, at long wavelengths"], "in_general": "Perturbation theory gives the electronic permittivity and, except in most magnets, the Born charges. Where it can't take the ground state's functional, another stands in. Harmonic vibrations give the ions' part. Against measurements, r²SCAN's electronic permittivity was typically 5% off (HSE06's 2%), at worst 31% high or 66% low, and the top frequency 3%. Across 120 crystals, r²SCAN's static permittivity was typically 4% off below 20, and 21% above. Our DFT code gives the electrons' response and force constants. A repeat uses VASP. Our own scripts take slopes where runs give only forces or Berry phases, impose symmetry and sum rules, find the modes, and apply Gonze and Lee's formulas."}, "notes": ["Our DFT code calculated the response to a field and the vibrations at Γ by perturbation theory in B3LYP, for the relaxed crystal. The force constants come from a coarser k-mesh than usual, and are corrected by the change that r²SCAN shows between the two."], "values": {"electronic_permittivity": 2.66, "static_permittivity": 9.1, "refractive_index": 1.631, "birefringence": 0.052, "lowest_optical_vibration_at_Γ_in_cm⁻¹": 49, "highest_vibration_at_Γ_without_the_longitudinal_shift_in_cm⁻¹": 1215, "highest_vibration_at_Γ_with_the_longitudinal_shift_in_cm⁻¹": 1249}, "structure": {"cell": {"a": 5.422, "b": 7.634, "c": 7.665, "alpha": 102.89, "beta": 94.35, "gamma": 93.89}, "sites": [["Ba", "2i", 0.202, 0.2838, 0.4327], ["Zn", "2i", 0.2153, 0.105, 0.882], ["P", "2i", 0.2924, 0.7677, 0.2804], ["P", "2i", 0.3017, 0.6958, 0.8936], ["O", "2i", 0.0696, 0.8825, 0.293], ["O", "2i", 0.132, 0.85, 0.8904], ["O", "2i", 0.2201, 0.5353, 0.7455], ["O", "2i", 0.265, 0.639, 0.0811], ["O", "2i", 0.2914, 0.6493, 0.4135], ["O", "2i", 0.4238, 0.2355, 0.0997], ["O", "2i", 0.4623, 0.1156, 0.6993]], "relaxed_in": "B3LYP", "starting_structure": "a measured one from the Crystallography Open Database"}, "notes_on_the_results": {"notes": ["Electronic permittivity ε∞, with the ions held: principal values of 2.58, 2.66 and 2.75, with a mean of 2.66. Well below the gap and above the vibrations, the mean gives a refractive index of 1.631, and the birefringence is 0.052.", "Born charges in e, as means over directions, with their range over an element's sites: Ba +2.75, Zn +2.22, P +3.45 to +3.46, O −1.76 to −1.64.", "Static permittivity, with the ions free and the cell held: principal values of 7.26, 9.30 and 10.9, with a mean of 9.14. Of the 6.48 that the ions add to the mean, 1.66 comes from the vibration at 95 cm⁻¹ (kinetic energy 54% O, 24% Ba and 15% P), 1.12 from that at 80 cm⁻¹ (55% Ba, 26% O and 11% Zn) and 0.82 from that at 133 cm⁻¹ (59% Ba, 22% O and 13% Zn). The lowest vibration that adds 0.1 or more is at 68 cm⁻¹ (40% Ba, 28% Zn and 27% O), and adds 0.39. The polar vibrations' mean frequency, weighted by what each adds and taken over inverse squares, is 109 cm⁻¹.", "Optical vibrations at Γ, without the longitudinal shift, run from 49 to 1215 cm⁻¹, and number 63. The lowest one's kinetic energy is 42% Zn, 30% O and 20% Ba, and the highest one's 56% O and 44% P. With the field that a long polar wave brings, the highest frequency in any direction is 1249 cm⁻¹."]}, "run_times": {"this_calculation": ["Our DFT code, B3LYP DFPT Γ-point phonons with their ground state (22 atoms, 18 k-points): 47 min on 16 vCPUs (AMD EPYC).", "Our DFT code, r²SCAN DFPT Γ-point phonons with their ground state, 2 runs (22 atoms): 19 s (18 k-points) and 54 s (36 k-points) on 16 vCPUs (AMD EPYC).", "Our DFT code, B3LYP single point (22 atoms, 12 k-points): 41 s on 16 vCPUs (AMD EPYC).", "Our DFT code, B3LYP DFPT permittivity and Born charges with their ground state (22 atoms, 12 k-points): 6.9 min on 16 vCPUs (AMD EPYC).", "Together these used 15 vCPU-hours."]}}